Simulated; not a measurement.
{"formula": "YCoGe", "space_group": "Pnma", "property": "surface energy and work function", "of": {"face": "(1 0 0)", "termination": "Y, with Co at 0.99 Å beneath it as cut"}, "method": {"name": "r²SCAN on a slab", "program": "dft", "known_error": "In our r²SCAN tests on four faces of Fe and Ni, work functions were 0.25 to 1.0 eV too low, and Fe's mean surface energy matched measurement; other magnets' are untested."}, "notes": ["The slab was started in the crystal's magnetic order, and no other was tried at the face.", "The surface stress is rough: in our test on one face of a metal, it went from 0.8 to 1.9 N/m with the mesh and the thickness.", "The moments are sizes, for each element's outermost atoms, however deep those lie. Each is within a sphere whose radius is about 0.4 of its atom's shortest bond, so a change in that bond at the face changes the value by that alone.", "The cut parts a slightly buckled plane of atoms, and a face that ends in the whole plane can have very different values.", "The cut breaks 19.5 Y–Co (2.86 to 3.44 Å), 19.5 Y–Ge (2.96 to 3.07 Å), 13.0 Y–Y (3.56 to 3.64 Å) and 6.5 Co–Ge (2.52 Å) bonds per nm², for the two new faces together.", "The slab is bare and stoichiometric. A learned potential (PET-OMat) chose its cut and starting positions, from which r²SCAN relaxed it. A reconstruction may have been missed, and no other thickness was tried.", "The remaining notes are on the crystal's structure and ground state.", "A real form can lie above another if it is made at high pressure or temperature. DFT can also misrank two forms, as r²SCAN puts rutile above anatase, and hcp Co above bcc.", "r²SCAN puts the magnetic metals Cr, Fe and Co too low in energy beside many of their compounds, so one that has been made can seem unstable, most of all where that element is among its competing phases.", "A non-collinear magnetic order, of which none was calculated, may be lower.", "r²SCAN can give a metal moments that are too large, or that the real one lacks, and can choose the wrong order."], "caution": "The crystal's structure or ground state is in some doubt; see the notes after the results.", "structure": {"cell": {"a": 6.978, "b": 4.244, "c": 7.235}, "sites": [["Y", "4c", 0.0136, 0.25, 0.2017], ["Co", "4c", 0.3448, 0.25, 0.9374], ["Ge", "4c", 0.2041, 0.25, 0.6003]], "relaxed_in": "r²SCAN", "starting_structure": "a calculated one from the Materials Project", "slab": {"atoms": 48, "thickness_A": 14.0, "surface_cell": {"a": 7.24, "b": 8.49, "gamma": 90.0}}}, "values": {"surface_energy_J_per_m2": 1.66, "work_function_eV": 2.45, "tensile_surface_stress_averaged_over_directions_N_per_m": 1.6, "outer_atoms_move_out_from_slab_middle_A": {"Y": -0.19}, "moment_within_spheres_of_topmost_atoms_μB": {"Co": 1.08}, "their_moment_within_spheres_in_the_crystal_μB": {"Co": 1.35}}, "ground_state": {"method": "r²SCAN", "program": "dft", "energy_above_hull_meV_per_atom": 26, "magnetic_order": "antiferromagnetic"}, "notes_on_the_results": {"notes": ["Another cut of this face gives 1.66 J/m².", "The remaining notes are on the crystal's structure and ground state.", "Another structure of this formula, one built by analogy with a form of CeCoGe, in space group P4/nmm, lies 19 meV per atom below the crystal.", "In its magnetic order, a distortion strains the crystal by up to 0.4% and shifts atoms by up to 0.02 Å, which is averaged out in the structure that is given."]}, "run_times": {"this_property": ["The learned potential PET-OMat, first guess at the structure, which DFT may not use (24 atoms): 9 s on 4 vCPUs (Intel Xeon).", "The learned potential PET-OMat, screening and relaxations of candidate slabs, 4 runs: from 11 s (at most 100 atoms) to 3.2 min (at most 96 atoms, 11 faces) on 16 vCPUs, summing to 6.0 min.", "r²SCAN relaxation in a fixed cell (72 atoms, 20 k-points, spin-polarised, cell with vacuum, 6 steps): 9 s on one H100 GPU.", "r²SCAN single point, 2 runs (spin-polarised): 4.5 min (72 atoms, 42 k-points, cell with vacuum) and 6.6 min (24 atoms, 546 k-points) on 16 vCPUs.", "r²SCAN relaxation in a fixed cell, 4 runs (48 atoms, spin-polarised, cell with vacuum): from 4.2 min (30 k-points, 6 steps) to 4.7 min (25 k-points, 6 steps) on 16 vCPUs (Intel Xeon), summing to 18 min.", "r²SCAN single point, 6 runs (spin-polarised): from 2.3 min (24 atoms, 504 k-points) to 15 min (48 atoms, 56 k-points, cell with vacuum) on 16 vCPUs, summing to 39 min.", "Together these used 20 vCPU-hours and 9 s of an H100.", "These runs were for 5 cuts of its faces together."]}}